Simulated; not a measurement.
{"material": "P6/mmm ThNi₂(10-10) on Cmcm ZrGe₂(021)", "family": "joints between two conductors", "design": {"substrate": "ZrGe2", "film": "ThNi2", "fit": 1}, "method": "One abrupt interface between two stoichiometric slabs in vacuum, at 0 K, with the film strained to the substrate. Indices are on the axes of each space group's standard setting. Each crystal was relaxed beforehand in r²SCAN+rVV10 in VASP. The learned potential PET-MAD ranked its faces and endings, and with D3 chose the arrangement, and but for magnetic metals and some other magnets set the film's thinning and inner displacements and each slab's far face, which DFT holds as they are. r²SCAN+rVV10 in our DFT code (PAW, 480 eV, dipole correction) relaxed up to 6 Å on each side of the interface, and the same atoms of each slab alone, for up to three pairs of endings. The values are those of the pair with the highest work of separation less the cost of its two cuts, which is the potential's less what the bare slabs gain in DFT.", "check_against_measurements": {"summary": "The works were compared with published values for 30 pairs. The 6 pairs of solid elements, whose values rest on estimated surface energies, were 0.27 J/m² off (root mean square), but the 24 of a metal on a carbide, nitride or boride, mostly measured as liquid drops and then raised by 28% (the median by which the solid metals' calculated surface energies exceed their liquids' measured surface tensions), were 1.3 J/m² too high on average, and their differences hardly beat predicting none (1.15 against 1.26 J/m²). The work functions of 41 faces, nearly all of elements, were 0.31 eV off, and 0.11 eV too low on average. Works between other compounds, and the distance, are unchecked. About a fifth of the library was added after this comparison: most of its magnets, ordered alloys and semimetals, every crystal of over 24 atoms, and those with Pr, Nd or a noble gas.", "properties": {"work of separation": {"bar": "missed, with an error in a change of 1.18 J/m², against a bar of 0.45 and 1.44 for predicting no change", "least_change_taken_as_resolved": "1.45 J/m²"}, "contact potential": {"bar": "missed, with an error in a change of 0.41 eV, against a bar of 0.30 and 0.82 for predicting no change", "least_change_taken_as_resolved": "0.45 eV"}}}, "warnings": ["Nothing tests how far the two crystals would react in time, or whether this interface could be grown. Other faces, endings or oxygen contents can give very different values."], "caution": "Some of these results are doubtful; see the notes after them.", "substrate": {"formula": "ZrGe2", "space_group": "Cmcm", "lattice_lengths_A": [3.81, 15.131, 3.762], "face": "(021)", "cells_in_the_ending": 1, "outer_planes_before_relaxing": "Ge, Ge at 0.4 Å, Zr₂ at 1.2 Å, Ge at 2.1 Å", "on_the_relaxed_bare_face": "each element's outermost atom lies at a depth of 0.0 Å for Ge and 1.1 Å for Zr", "bare_work_function_eV": 4.76}, "film": {"formula": "ThNi2", "space_group": "P6/mmm", "lattice_lengths_A": [4.066, 4.066, 3.759], "face": "(10-10)", "cells_in_the_ending": 1, "outer_planes_before_relaxing": "Ni, Ni at 1.2 Å, Th at 2.3 Å", "on_the_relaxed_bare_face": "each element's outermost atom lies at a depth of 0.0 Å for Ni and 2.0 Å for Th", "note": "The lattice lengths are the unstrained crystal's, and the bare levels the strained film's.", "bare_work_function_eV": 4.59}, "fit": "4 cells of ThNi₂(10-10) on 2 of ZrGe₂(021), with [0001] along [100], in 64.4 Å² and 96 atoms; the film is strained by +3.9% and +1.4% in the plane and −4.3% along its normal", "values": {"work_of_separation_J_per_m2": 3.89, "shortest_distance_across_A": 2.28, "contact_potential_eV": -0.17}, "standard_errors": {}, "definitions": {"work_of_separation_J_per_m2": "The energy to part the interface into two relaxed slabs, with the film still strained.", "shortest_distance_across_A": "The shortest distance between an atom of the substrate and one of the film.", "contact_potential_eV": "The film's work function less the substrate's, on the bare faces that join."}, "search": ["the learned potential PET-MAD, with D3's dispersion, relaxed 30 placings of 3 pairs of endings, and has a work of separation of 4.09 J/m² for this one", "ZrGe₂ ends, before relaxing and in one cell of its face, in Ge, Ge at 0.4 Å, Zr₂ at 1.2 Å, Ge at 2.1 Å", "ThNi₂ ends, before relaxing and in one cell of its face, in Ni, Ni at 1.2 Å, Th at 2.3 Å"], "other_endings": ["in the same DFT with ThNi₂ ending in Ni, Th at 1.2 Å, Ni at 2.3 Å, which ranks 0.71 J/m² behind: contact potential −0.56 eV and work of separation 3.17 J/m², with a bare work function of 4.19 eV for ThNi₂ and Ni–Ge nearest across (its joined cell's furthest atom, of Ni, moved 0.64 Å)"], "bonding": "shortest distance across 2.28 Å (Ni–Ge, the film's atom first); contacts within 1.17 times their covalent radii and 0.7 Å of both atoms' shortest: Ni–Ge 32.6 per nm² at 2.28–2.69 Å, Ni–Zr 20.2 per nm² at 2.45–3.06 Å", "structure": {"cell_A": [[3.81, 0.0, 0.0], [0.0, 16.899, 0.0], [0.0, 0.0, 38.4]], "symbols": "Ge Ge Zr Zr Ge Ge Ge Ge Zr Zr Ge Ge Ge Ge Zr Zr Ge Ge Ge Ge Zr Zr Ge Ge Ge Ge Zr Zr Ge Ge Ge Ge Zr Zr Ge Ge Ge Ge Zr Zr Ge Ge Ge Ge Zr Zr Ge Ge Th Ni Ni Th Ni Ni Th Ni Ni Th Ni Ni Th Ni Ni Th Ni Ni Th Ni Ni Th Ni Ni Th Ni Ni Th Ni Ni Th Ni Ni Th Ni Ni Th Ni Ni Th Ni Ni Th Ni Ni Th Ni Ni", "substrate_atoms": 48, "positions_from_the_learned_potential_A": [[1.91, 5.06, 6.65], [1.91, 1.16, 6.97], [0.0, 6.88, 7.79], [3.81, 3.27, 7.97], [0.0, 0.45, 8.55], [1.9, 5.3, 9.12], [1.9, 2.88, 9.94], [3.81, 7.99, 10.4], [3.81, 5.2, 11.15], [3.81, 1.48, 11.39], [1.9, 7.15, 12.08], [1.9, 3.71, 12.47], [1.9, 1.31, 13.37], [3.81, 6.32, 13.76], [3.81, 3.52, 14.46], [1.9, 8.27, 14.72], [1.9, 5.48, 15.4], [1.9, 2.08, 15.88], [3.81, 8.25, 16.81], [3.81, 4.6, 17.14], [3.81, 1.78, 17.92], [1.9, 6.66, 17.93], [1.9, 3.82, 18.74], [1.98, 14.95, 20.4], [0.0, 13.51, 6.65], [0.0, 9.61, 6.97], [1.9, 15.32, 7.79], [1.9, 11.72, 7.97], [1.91, 8.9, 8.55], [3.81, 13.75, 9.12], [3.81, 11.33, 9.94], [1.9, 16.44, 10.4], [1.9, 13.65, 11.15], [1.9, 9.93, 11.39], [0.0, 15.6, 12.08], [3.81, 12.16, 12.47], [3.81, 9.76, 13.37], [1.9, 14.77, 13.76], [1.91, 12.0, 14.42], [3.81, 16.73, 14.77], [0.0, 13.95, 15.51], [0.01, 10.58, 15.8], [1.9, 16.7, 16.9], [1.91, 13.1, 17.01], [1.92, 10.19, 17.7], [3.8, 15.09, 18.1], [0.04, 11.27, 19.46], [3.79, 6.51, 20.02], [3.54, 6.37, 31.75], [1.63, 8.48, 31.08], [1.62, 6.36, 29.82], [3.52, 8.48, 28.61], [1.62, 10.6, 27.48], [1.62, 8.48, 26.46], [3.53, 6.37, 25.3], [1.67, 8.31, 24.18], [1.75, 6.35, 22.72], [3.65, 8.75, 22.21], [1.9, 10.26, 20.49], [3.8, 8.83, 19.17], [3.54, 2.15, 31.75], [1.63, 4.25, 31.08], [1.62, 2.14, 29.82], [3.52, 4.26, 28.61], [1.62, 6.37, 27.48], [1.62, 4.26, 26.46], [3.53, 2.15, 25.3], [1.7, 4.34, 24.11], [1.78, 2.08, 22.93], [3.71, 3.97, 22.0], [1.87, 7.8, 20.46], [1.87, 5.28, 20.52], [3.54, 14.82, 31.75], [1.63, 0.03, 31.08], [1.62, 14.81, 29.82], [3.52, 0.03, 28.61], [1.62, 2.15, 27.48], [1.62, 0.03, 26.46], [3.53, 14.82, 25.3], [1.7, 0.0, 24.11], [1.59, 14.92, 22.8], [3.77, 0.19, 21.66], [1.85, 2.25, 20.44], [1.9, 0.1, 19.26], [3.54, 10.6, 31.75], [1.63, 12.7, 31.08], [1.62, 10.59, 29.82], [3.52, 12.71, 28.61], [1.62, 14.82, 27.48], [1.62, 12.71, 26.46], [3.53, 10.6, 25.3], [1.47, 12.88, 24.19], [1.58, 10.63, 23.15], [3.21, 12.6, 22.25], [0.12, 13.67, 20.25], [1.97, 12.61, 19.24]], "relaxed_positions_A": [[1.91, 5.06, 6.65], [1.91, 1.16, 6.97], [0.0, 6.88, 7.79], [3.81, 3.27, 7.97], [0.0, 0.45, 8.55], [1.9, 5.3, 9.12], [1.9, 2.88, 9.94], [3.81, 7.99, 10.4], [3.81, 5.2, 11.15], [3.81, 1.48, 11.39], [1.9, 7.15, 12.08], [1.9, 3.71, 12.47], [1.9, 1.31, 13.37], [3.81, 6.32, 13.76], [3.81, 3.53, 14.48], [1.9, 8.28, 14.73], [1.9, 5.47, 15.41], [1.9, 2.11, 15.89], [3.8, 8.18, 16.8], [3.8, 4.6, 17.17], [3.8, 1.79, 17.94], [1.89, 6.64, 17.97], [1.89, 3.79, 18.8], [1.88, 14.77, 20.43], [0.0, 13.51, 6.65], [0.0, 9.61, 6.97], [1.9, 15.32, 7.79], [1.9, 11.72, 7.97], [1.91, 8.9, 8.55], [3.81, 13.75, 9.12], [3.81, 11.33, 9.94], [1.9, 16.44, 10.4], [1.9, 13.65, 11.15], [1.9, 9.93, 11.39], [0.0, 15.6, 12.08], [3.81, 12.16, 12.47], [3.81, 9.76, 13.37], [1.9, 14.77, 13.76], [1.9, 12.0, 14.45], [3.8, 16.75, 14.77], [-0.01, 13.96, 15.53], [-0.01, 10.54, 15.8], [1.89, 16.73, 16.88], [1.9, 13.1, 17.09], [1.89, 10.14, 17.71], [3.79, 15.21, 18.09], [-0.02, 11.05, 19.59], [3.79, 6.42, 20.05], [3.71, 6.44, 31.82], [1.8, 8.54, 31.15], [1.8, 6.43, 29.89], [3.7, 8.55, 28.68], [1.79, 10.66, 27.56], [1.8, 8.55, 26.54], [3.7, 6.44, 25.37], [1.8, 8.4, 24.25], [1.83, 6.38, 22.79], [3.75, 8.67, 22.24], [1.88, 10.14, 20.61], [3.79, 8.7, 19.18], [3.71, 2.21, 31.82], [1.8, 4.32, 31.15], [1.8, 2.2, 29.89], [3.7, 4.32, 28.68], [1.79, 6.44, 27.56], [1.8, 4.32, 26.54], [3.7, 2.21, 25.37], [1.81, 4.35, 24.18], [1.83, 2.1, 22.99], [3.76, 3.96, 22.07], [1.88, 7.74, 20.51], [1.88, 5.25, 20.58], [3.71, 14.89, 31.82], [1.8, 0.09, 31.15], [1.8, 14.88, 29.89], [3.7, 0.1, 28.68], [1.79, 2.21, 27.56], [1.8, 0.1, 26.54], [3.7, 14.88, 25.37], [1.8, 0.07, 24.17], [1.82, 14.96, 22.91], [3.76, 0.1, 21.59], [1.86, 2.18, 20.5], [1.88, 0.02, 19.29], [3.71, 10.66, 31.82], [1.8, 12.77, 31.15], [1.8, 10.65, 29.89], [3.7, 12.77, 28.68], [1.79, 14.89, 27.56], [1.8, 12.77, 26.54], [3.7, 10.66, 25.37], [1.78, 12.86, 24.26], [1.81, 10.68, 23.15], [3.66, 12.77, 22.26], [-0.01, 13.51, 19.86], [1.89, 12.35, 19.25]], "largest_force_eV_per_A": 0.058}, "notes_on_the_results": {"warnings": ["The joined cell has rearranged, moving an atom of Ge in ZrGe₂ by 2.8 Å and an atom of Ni in ThNi₂ by 2.5 Å, and another search could end elsewhere.", "The crystals have begun to react or mix, and the values include that. These atoms have lost at least half of their shortest bonds to their own crystal, and are bonded to the other: 1 Ge of ZrGe₂ (from Ge to Ni) and 1 Ni of ThNi₂ (from Ni to Ge).", "Alone, the slab of ThNi₂ has rearranged, moving an atom of Ni by 2.5 Å. Its bare levels are that slab's, and the work is measured against it."]}, "run_times": ["structure search with the learned potential PET-MAD and D3 (96 atoms): 243 s on 16 vCPUs (AMD EPYC).", "r²SCAN+rVV10 relaxation of a slab in our DFT code, 5 runs (48 to 96 atoms): 60 to 685 s each on 16 vCPUs (Intel Xeon).", "r²SCAN+rVV10 single point of a slab in our DFT code, 5 runs (48 to 96 atoms): 89 to 352 s each on 16 vCPUs (Intel Xeon)."]}